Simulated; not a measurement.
{"material": "amorphous Si₅₁N₃₁C₉H₉ at 2.381 g/cm³", "family": "covalent amorphous films", "design": {"base": "Si", "second": "N", "second_percent": 31, "third": "C", "third_percent": 9, "fourth": "H", "fourth_percent": 9, "packing": 89}, "nominal_atomic_percent": {"C": 9.0, "H": 9.0, "N": 31.0, "Si": 51.0}, "method": "One cell of this glass, which learned potentials quenched from the melt and DFT then relaxed. One cell's values scatter about the glass's. Springs hindered gas molecules from forming while it was hot, and where there is Si they also hinder any O from bonding to C or H. The density is an input. So fast a quench leaves far more dangling bonds than a real film has, and the composition may really crystallise or unmix. VASP then calculated the cells in r²SCAN+rVV10 at one k-point, without spin. A cell counts as relaxed if no force is over 0.15 eV/Å. A learned potential proposes how the ions follow a strain or a field, and directions in which it slides are pinned. That can leave one cell's modulus a fifth too high. The moduli are Voigt's averages, an upper bound. Neighbours are counted within 0.4 Å of the sum of their covalent radii but not across four-membered rings, and their means are over the atoms other than hydrogen. The mean bond length averages each kind of bond's median, and leaves out bonds to hydrogen. The formation energy is from the elements' crystals and molecules, whose runs had their own cutoff and k-meshes, with no correction. The electrons' responses are plain r²SCAN's. The spectrum is of independent electrons on a finer mesh, with the empty bands raised by HSE06's shift. The index is at 633 nm, from ε∞ in a finite field, with that spectrum's dispersion. A defect's absorption can pull a cell's index below √ε∞.", "check_against_measurements": {"summary": "Against measurements on deposited films, at their measured densities, this method's mean error, and its root-mean-square error in a change, were: Young's modulus 15% high and 31% (9 cases, and 4 with no value); index 31% high and 76% (10 cases, and 7 with no value); dielectric constant κ 4% low and 23% (13 cases, and 1 with no value). Over amorphous materials of all sorts, they were 1% high and 2% for 50 bond lengths, and 1% high and 13% for 53 coordination numbers. The index did no better than predicting no change. No formation energy or thermal conductivity was compared.", "properties": {"Young's modulus": {"bar": "missed, with an error in a change of 31%, against a bar of 22% and 143% for predicting no change", "least_change_taken_as_resolved": "37%"}, "dielectric constant κ": {"bar": "missed, with an error in a change of 23%, against a bar of 15% and 40% for predicting no change", "least_change_taken_as_resolved": "27%"}, "mean bond length": {"bar": "missed, with an error in a change of 2.7% among films, against a bar of 2% and 22% for predicting no change", "least_change_taken_as_resolved": "4%"}, "mean coordination number": {"bar": "missed, with an error in a change of 13% (15% among films), against a bar of 10% and 69% for predicting no change", "least_change_taken_as_resolved": "17%"}}, "failed": {"refractive index": "an error in a change of 76%, against a bar of 3.5% and 18% for predicting no change"}}, "atoms_in_the_cell": {"C": 9, "H": 9, "N": 33, "Si": 54}, "density_g_per_cm3": 2.381, "youngs_modulus_gpa": 161.059, "mean_coordination": 3.583, "mean_bond_length_angstrom": 1.93, "formation_energy_ev_per_atom": -0.424, "pressure_gpa": -6.327, "static_dielectric_constant": 10.498, "refractive_index": 2.963, "bulk_modulus_gpa": 85.035, "shear_modulus_gpa": 67.996, "electronic_dielectric_constant": 6.705, "hse06_gap_between_levels_at_gamma_ev": 1.234, "failures": [], "structure_from_the_learned_potential": {"cubic_cell_side_angstrom": 11.349, "positions_angstrom": {"C": [[0.162, 10.188, 1.301], [0.284, 3.695, 3.922], [8.702, 7.895, 6.644], [1.67, 5.287, 11.099], [10.536, 2.92, 6.586], [0.97, 10.882, 6.458], [0.032, 9.876, 9.529], [9.043, 3.609, 3.383], [8.43, 10.568, 8.38]], "H": [[8.809, 6.058, 8.858], [4.311, 6.405, 3.428], [1.763, 2.081, 5.971], [4.776, 4.633, 4.997], [10.473, 8.028, 2.452], [10.204, 5.031, 11.161], [6.846, 3.344, 5.198], [2.958, 3.933, 4.179], [8.396, 4.268, 7.442]], "N": [[11.341, 5.78, 2.03], [9.497, 6.355, 4.108], [6.623, 9.55, 6.335], [10.971, 7.56, 11.235], [5.415, 7.103, 5.697], [3.17, 9.818, 1.007], [2.364, 10.738, 3.65], [10.889, 1.711, 1.973], [8.438, 2.67, 0.678], [10.07, 0.487, 10.691], [1.913, 0.543, 10.973], [11.271, 8.375, 5.214], [7.599, 1.865, 7.303], [5.576, 0.09, 8.16], [6.351, 2.723, 2.724], [2.727, 8.521, 5.537], [4.104, 10.95, 5.906], [1.553, 7.393, 9.077], [0.977, 1.92, 8.531], [1.62, 8.205, 2.914], [4.252, 8.716, 7.756], [9.285, 10.542, 5.646], [4.739, 0.512, 10.768], [9.651, 2.775, 9.292], [1.614, 6.163, 4.24], [8.799, 0.489, 2.649], [6.801, 5.533, 3.693], [1.723, 4.576, 6.446], [10.557, 6.034, 6.749], [7.387, 1.235, 10.024], [10.941, 11.054, 3.957], [3.963, 1.012, 2.016], [0.313, 4.677, 8.788]], "Si": [[4.474, 1.136, 9.109], [8.922, 1.859, 10.551], [1.474, 7.826, 4.61], [6.591, 3.036, 0.984], [8.985, 2.93, 7.673], [6.003, 7.539, 0.1], [9.663, 6.939, 8.021], [3.453, 0.155, 0.535], [10.182, 2.776, 4.758], [10.36, 5.024, 3.286], [3.099, 5.224, 7.422], [6.319, 0.948, 0.016], [5.341, 5.207, 0.497], [11.315, 8.009, 9.549], [9.241, 2.246, 2.117], [6.96, 7.927, 5.713], [5.366, 5.789, 9.627], [1.723, 4.529, 4.739], [11.288, 5.895, 0.318], [1.39, 10.293, 8.248], [2.9, 8.636, 8.963], [0.107, 4.609, 7.078], [4.602, 1.133, 5.117], [10.984, 10.085, 5.38], [1.914, 9.718, 2.248], [0.067, 3.101, 9.499], [2.798, 1.1, 3.353], [1.73, 5.649, 9.274], [5.266, 5.913, 4.436], [9.765, 10.684, 9.433], [7.883, 6.985, 3.648], [2.159, 0.851, 9.229], [10.656, 0.039, 2.352], [0.349, 11.04, 11.042], [4.928, 3.771, 8.244], [9.428, 0.461, 4.48], [1.369, 3.473, 0.147], [7.237, 0.554, 8.443], [3.9, 7.525, 6.519], [0.963, 2.627, 2.459], [8.312, 9.71, 6.82], [3.034, 6.139, 0.751], [2.597, 10.284, 5.364], [7.232, 10.991, 1.939], [5.141, 10.118, 7.081], [0.67, 1.577, 6.836], [1.541, 6.507, 2.525], [10.044, 7.165, 5.545], [7.789, 8.55, 1.51], [5.538, 1.109, 2.927], [10.346, 8.631, 1.132], [3.703, 8.411, 11.309], [7.242, 3.863, 3.705], [6.115, 2.566, 6.582]]}}, "structure_relaxed_by_dft": {"cubic_cell_side_angstrom": 11.349, "positions_angstrom": {"C": [[0.164, 10.167, 1.33], [0.282, 3.685, 3.918], [8.698, 7.88, 6.644], [1.66, 5.325, 11.09], [10.528, 2.926, 6.585], [0.996, 10.862, 6.487], [0.042, 9.89, 9.502], [9.025, 3.602, 3.403], [8.428, 10.571, 8.389]], "H": [[8.791, 6.055, 8.869], [4.324, 6.465, 3.359], [1.749, 2.076, 6.006], [4.733, 4.656, 4.931], [10.489, 8.011, 2.479], [10.187, 5.019, 11.142], [6.833, 3.374, 5.204], [2.963, 3.91, 4.187], [8.38, 4.287, 7.442]], "N": [[11.313, 5.769, 2.026], [9.492, 6.341, 4.116], [6.617, 9.529, 6.36], [10.969, 7.562, 11.238], [5.402, 7.11, 5.668], [3.19, 9.78, 1.009], [2.353, 10.706, 3.653], [10.875, 1.719, 1.983], [8.404, 2.661, 0.693], [10.073, 0.487, 10.694], [1.914, 0.452, 10.981], [11.271, 8.376, 5.204], [7.59, 1.878, 7.307], [5.567, 0.132, 8.15], [6.322, 2.732, 2.721], [2.727, 8.498, 5.528], [4.109, 10.939, 5.9], [1.53, 7.42, 9.054], [0.912, 1.895, 8.564], [1.624, 8.167, 2.907], [4.24, 8.73, 7.75], [9.284, 10.53, 5.647], [4.749, 0.515, 10.754], [9.645, 2.788, 9.304], [1.599, 6.136, 4.238], [8.797, 0.48, 2.669], [6.802, 5.541, 3.689], [1.725, 4.571, 6.455], [10.561, 6.039, 6.757], [7.389, 1.25, 10.022], [10.958, 11.112, 4.001], [3.967, 0.961, 2.019], [0.315, 4.681, 8.792]], "Si": [[4.479, 1.209, 9.119], [8.926, 1.867, 10.559], [1.47, 7.803, 4.604], [6.567, 3.054, 0.971], [8.983, 2.95, 7.685], [6.121, 7.491, 11.337], [9.655, 6.927, 8.03], [3.46, 0.126, 0.52], [10.181, 2.789, 4.754], [10.356, 5.014, 3.283], [3.086, 5.238, 7.442], [6.335, 0.935, 0.014], [5.289, 5.261, 0.465], [11.294, 8.023, 9.55], [9.228, 2.238, 2.127], [6.96, 7.914, 5.731], [5.179, 5.93, 9.557], [1.725, 4.503, 4.748], [11.285, 5.869, 0.306], [1.455, 10.327, 8.281], [2.919, 8.615, 9.017], [0.103, 4.606, 7.09], [4.593, 1.097, 5.097], [11.002, 10.086, 5.4], [1.918, 9.683, 2.246], [0.07, 3.126, 9.562], [2.771, 1.079, 3.328], [1.718, 5.673, 9.274], [5.247, 5.936, 4.387], [9.801, 10.734, 9.39], [7.89, 6.985, 3.646], [2.167, 0.926, 9.278], [10.687, 0.049, 2.376], [0.341, 11.002, 11.049], [4.938, 3.82, 8.24], [9.433, 0.469, 4.499], [1.719, 3.402, 0.018], [7.243, 0.563, 8.449], [3.897, 7.53, 6.521], [0.969, 2.671, 2.374], [8.312, 9.706, 6.833], [3.022, 6.121, 0.761], [2.591, 10.27, 5.374], [7.251, 10.996, 1.938], [5.136, 10.131, 7.093], [0.659, 1.557, 6.866], [1.527, 6.472, 2.522], [10.047, 7.162, 5.546], [7.814, 8.527, 1.522], [5.536, 1.092, 2.907], [10.343, 8.614, 1.153], [3.768, 8.366, 11.34], [7.22, 3.862, 3.698], [6.084, 2.521, 6.624]]}}, "run_times": ["melt and quenches on learned NEPs in LAMMPS, and an anneal on PET-MAD-S 1.6, 6 runs (105 to 110 atoms): 3,648 to 4,514 s each on 4 vCPUs (AMD EPYC).", "r²SCAN+rVV10 relaxation in VASP, 6 runs (105 to 110 atoms): 328 to 1,316 s each on 16 vCPUs (AMD EPYC, Intel Xeon).", "r²SCAN response to a field in VASP, 3 runs (105 to 110 atoms): 1,101 to 2,171 s each on 16 vCPUs (AMD EPYC, Intel Xeon).", "r²SCAN+rVV10 force constants in VASP, 3 runs (105 to 110 atoms): 697 to 827 s each on 16 vCPUs (AMD EPYC).", "r²SCAN+rVV10 elastic constants in VASP, 6 runs (105 to 110 atoms): 545 to 1,086 s each on 16 vCPUs (AMD EPYC, Intel Xeon).", "HSE06 levels in VASP, 4 runs (105 to 110 atoms): 112 to 174 s each on 16 vCPUs (AMD EPYC, Intel Xeon).", "r²SCAN optical spectrum in VASP, 4 runs (105 to 110 atoms): 308 to 706 s each on 16 vCPUs (AMD EPYC, Intel Xeon).", "r²SCAN response to a field in VASP, with no result: 118 s on 16 vCPUs (AMD EPYC).", "r²SCAN response to a field in VASP (again, by damped steps, as the Born charges had missed their sum rule) (110 atoms): 4,499 s on 16 vCPUs (AMD EPYC)."]}